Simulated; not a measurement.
{"formula": "CsIBr2", "space_group": "R-3m", "property": "spin–orbit splittings at the band edges", "method": {"name": "r²SCAN with spin–orbit coupling", "program": "dft", "known_error": "In our tests on 11 semiconductors with no atom heavier than tellurium, r²SCAN's split-off energies were typically 5% under the measured ones (in Carrier and Wei, arXiv:cond-mat/0403409), while its gaps are usually too narrow, and its spin splittings have had only one test against measurement (Sakano et al., arXiv:1205.3005)."}, "notes": ["The bands, and so the gap, were made self-consistent with spin–orbit coupling, with no atom moved.", "The crystal has an inversion, which with time reversal keeps every level twofold, so no band's spins are split.", "Coordinates of k are in the reciprocal axes of the conventional cell.", "The remaining notes are on the crystal's structure and ground state.", "The gap of a halide in r²SCAN+rVV10 is typically 25 to 35% too narrow, by our tests.", "With spin–orbit coupling a gap in r²SCAN+rVV10 is usually too narrow, so it needn't be nearer the real one than the gap without."], "caution": "The crystal's structure or ground state is in some doubt; see the notes after the results.", "values": {"r²SCAN_gap_without_the_coupling_eV": 2.4, "r²SCAN_gap_with_the_coupling_eV": 2.15, "valence_top_at": "Γ", "conduction_bottom_at": "zone-boundary point k = (0, 0, 1.5)", "valence_spin_splitting_meV": 0, "valence_spin_splitting_coefficient_α_eV_Å": 0, "conduction_spin_splitting_meV": 0, "conduction_spin_splitting_coefficient_α_eV_Å": 0}, "structure": {"cell": {"a": 5.944, "c": 23.211}, "sites": [["Cs", "3a", 0, 0, 0], ["I", "3b", 0, 0, 0.5], ["Br", "6c", 0, 0, 0.3828]], "relaxed_in": "r²SCAN+rVV10", "starting_structure": "a calculated one from the Alexandria database"}, "ground_state": {"method": "r²SCAN+rVV10", "program": "dft", "energy_above_hull_meV_per_atom": 122, "magnetic_order": "none"}, "notes_on_the_results": {"notes": ["Without the coupling, neither edge is a threefold level that lies clear of the other bands, so no split-off energy is given.", "The remaining notes are on the crystal's structure and ground state.", "The crystal lies 122 meV per atom above another structure of this formula, one from our own calculations in space group Pnma."]}, "run_times": {"this_property": ["r²SCAN single point, 2 runs (4 atoms): 3 s (49 k-points) and 3 s (196 k-points) on 4 vCPUs (AMD EPYC).", "r²SCAN single point with band energies, 3 runs (4 atoms, 49 k-points): from 3 s (bands at 14 k-points) to 8 s (bands at 48 k-points) on 4 vCPUs (AMD EPYC), summing to 17 s.", "r²SCAN+SOC single point with band energies (4 atoms, 49 k-points, with a search for the band edges over many further k-points): 7 s on 16 vCPUs (Intel Xeon).", "Together these used 3.4 vCPU-minutes."]}}